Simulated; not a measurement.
{"formula": "YPd2Sn", "space_group": "Fm-3m", "property": "relaxed structure and formation energy", "method": {"name": "r²SCAN", "program": "dft", "known_error": "On alloys and other crystals with few anions or none in our tests, it missed measured formation enthalpies by 0.05 eV per atom and volumes by 1.5% on average. Its competing phases and elements may have used one too. Put on one zero, their energies agreed within 0.13 meV per atom in nine of ten, but about one magnetic run in fifty ended in another state."}, "notes": ["A learned potential took the relaxation's first steps, and DFT finished it. No distortion of lower symmetry was looked for, except any that an order of spins or orbitals brings, so the crystal may be unstable against one.", "The values with spin–orbit coupling rest on a further run, with no atom moved. All the others leave it out.", "The hull is built from a list of measured and predicted phases of these elements, in the same method. Most of those were relaxed by a learned potential and then loosely by DFT, which in a few left the potential's cell as it was.", "In our tests the cohesive energies of 22 transition metals missed by 0.4 eV per atom on average, and a compound carries its elements' errors in proportion.", "The states at the Fermi level are averaged over about 0.1 eV.", "A real form can lie above another if it is made at high pressure or temperature. DFT can also misrank two forms, as r²SCAN puts rutile above anatase, and hcp Co above bcc.", "r²SCAN puts grey tin, the reference for Sn, about 0.1 eV per atom too far below white tin, the metal (against the real difference in Mehl et al., arXiv:2010.07168). So a metal's formation energy can be about 0.1 eV too high for each Sn atom, as our fit to measured intermetallics also finds, with a wide scatter. That changes its energy above the hull only where elemental Sn is a competing phase."], "caution": "Some of these results are doubtful; see the notes after them.", "values": {"formation_energy_eV_per_atom": -0.885, "energy_above_hull_meV_per_atom": 27, "cohesive_energy_eV_per_atom": 4.78, "band_gap_eV": 0.0, "states_at_fermi_level_per_eV_per_atom": 0.46, "unenhanced_sommerfeld_coefficient_mJ_per_K2_per_mol_of_atoms": 1.08, "density_g_per_cm3": 9.07, "volume_Å3_per_atom": 19.24, "magnetic_order": "none", "formation_energy_with_spin_orbit_eV_per_atom": -0.88, "band_gap_with_spin_orbit_eV": 0.0, "states_at_fermi_level_with_spin_orbit_per_eV_per_atom": 0.46, "dimensions_of_bonding": 3, "is_polar": false, "nearest_neighbours_Å": {"Pd–Sn": 2.92, "Y–Pd": 2.92}, "neighbours": {"Y": "8 Pd at 2.92 Å and 6 Sn at 3.38 Å", "Pd": "4 Y at 2.92 Å, 4 Sn at 2.92 Å and 6 Pd at 3.38 Å", "Sn": "8 Pd at 2.92 Å and 6 Y at 3.38 Å"}, "lowest_mixture_of_other_formulas": [{"formula": "Y3Pd7Sn3", "space_group": "P6_3/m", "share_of_atoms": 0.812, "formation_energy_eV_per_atom": -0.868, "structure_is_by_analogy": true}, {"formula": "YPdSn", "space_group": "Pnma", "share_of_atoms": 0.188, "formation_energy_eV_per_atom": -0.989, "structure_is_from": "the Materials Project"}], "energy_above_that_mixture_meV_per_atom": 6}, "measured": ["Measured at an unlisted temperature: a = 6.702 Å (Jorda et al., Journal of the Less-Common Metals 107, 321, 1985; COD 1523938). The relaxed volume is 2.2% larger.", "The measured Debye temperature is 210 K (quoted by Saadaoui et al., arXiv:1307.6386, 2013).", "The measured electron–phonon coupling is 0.7, by McMillan's formula from the critical temperature, on a polycrystal (Saadaoui et al., arXiv:1307.6386, 2013).", "The measured superconducting critical temperature is 4.9 K (quoted by Winterlik et al., arXiv:0808.2356, 2008).", "Measured: band gap 0 eV (D0_3 (BiF3 type), a metal, no gap).", "Measured: volume 18.96 Å³/atom (diffraction).", "Measured: volume 18.81 Å³/atom (diffraction)."], "structure": {"cell": {"a": 6.752}, "sites": [["Y", "4a", 0, 0, 0], ["Pd", "8c", 0.25, 0.25, 0.25], ["Sn", "4b", 0.5, 0.5, 0.5]], "relaxed_in": "r²SCAN", "before_relaxation": {"source": "a measured one from the Crystallography Open Database", "space_group": "Fm-3m", "cell": {"a": 6.702}, "sites": [["Y", "4a", 0, 0, 0], ["Pd", "8c", 0.25, 0.25, 0.25], ["Sn", "4b", 0.5, 0.5, 0.5]]}}, "notes_on_the_results": {"notes": ["The formation energy is relative to hcp Y (ferromagnetic in r²SCAN, unlike the real metal; the moments lower it by about 40 meV per atom), fcc Pd (ferromagnetic in r²SCAN, unlike the real metal; the moments lower it by about 10 meV per atom) and grey Sn.", "The crystal lies 27 meV per atom above another structure of this formula, one built by analogy with a form of YPt₂Sn, in space group P6_3/mmc. That structure has a formation energy of −0.913 eV per atom and 20.1 Å³ per atom, and is listed with 8 atoms in its primitive cell. On its own mesh of k-points, that structure's gap is zero in r²SCAN.", "The relaxed crystal is itself among the listed phases, one from the Materials Project, and the Materials Project or the COD lists a sample in its space group.", "No lower state came from starting with parallel spins."]}, "run_times": {"relaxation_and_ground_state": ["r²SCAN single point, 4 runs (4 atoms): from 4 s to 5 s (both of those: 432 k-points, spin-polarised, light settings) on 4 vCPUs (AMD EPYC), summing to 18 s.", "r²SCAN relaxation, 2 runs (4 atoms, 4 steps): 7 s (8×8×8 k-mesh) and 13 s (14×14×14 k-mesh) on 4 vCPUs (AMD EPYC).", "r²SCAN single point with band energies (4 atoms, 8×8×8 k-mesh, bands at 108 k-points): 6 s on 4 vCPUs (AMD EPYC).", "r²SCAN single point with density of states (4 atoms, 12×12×12 k-mesh): 7 s on 4 vCPUs (AMD EPYC).", "r²SCAN+SOC single point with density of states (4 atoms, 12×12×12 k-mesh): 7 s on 16 vCPUs (AMD EPYC).", "Together these used 5.3 vCPU-minutes."]}}